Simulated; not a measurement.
{"formula": "GaAs", "space_group": "P6_3mc", "property": "dielectric response", "method": {"name": "r²SCAN perturbation theory, at 0 K", "program": "dft", "known_error": "In our tests against measurements, in r²SCAN, electronic permittivities of main-group and closed-shell compounds were typically 4% too high (65 crystals), and static ones under 20 were 4% off (85, mostly measured at room temperature)."}, "notes": ["In our tests on crystals that have gaps under 1.5 eV and no Pb or Bi, the electronic permittivity was up to 40% off.", "The indices and the reflectance, at normal incidence, hold well below the gap and above the vibrations, and the polarisability is by Clausius and Mossotti's relation. A single permittivity is a mean over directions, and the single index and the reflectance follow from the mean electronic permittivity. The principal indices are listed lowest first, and the birefringence is their spread.", "Tensors have x along a and y in the plane of a and b, and a Born tensor is that of the atom at its site's listed position, with a row for each direction of the field.", "The listed frequencies are harmonic, at Γ and transverse, with each degenerate set given once. Stability away from Γ wasn't calculated.", "The static permittivity is for a cell that keeps its shape, so it leaves out any part from a piezoelectric strain."], "values": {"static_permittivity": 12.9, "electronic_permittivity": 11.1, "ionic_permittivity": 1.86, "refractive_index": 3.33, "principal_refractive_indices": [3.309, 3.309, 3.361], "birefringence": 0.051, "reflectance_below_the_gap": 0.289, "electronic_polarisability_Å3_per_formula_unit": 8.37, "static_permittivity_tensor": [[12.7, 0, 0], [0, 12.7, 0], [0, 0, 13.4]], "electronic_permittivity_tensor": [[11.0, 0, 0], [0, 11.0, 0], [0, 0, 11.3]], "born_charges_e": [{"site": "Ga", "mean": 2.09, "tensor": [[2.03, 0, 0], [0, 2.03, 0], [0, 0, 2.21]]}, {"site": "As", "mean": -2.09, "tensor": [[-2.03, 0, 0], [0, -2.03, 0], [0, 0, -2.21]]}], "infrared_active_frequencies_cm-1": [264, 266], "permittivity_that_each_adds": [0.7, 1.16], "other_optical_frequencies_cm-1": [61, 210, 236, 253], "highest_polar_longitudinal_frequency_cm-1": 287}, "measured": ["Measured on GaAs (zincblende, F-43m): electronic permittivity 11 (298 K).", "Measured on GaAs (cubic, F-43m): electronic permittivity 10.9.", "Measured on GaAs (F-43m): electronic permittivity 10.89 (300 K).", "Measured on GaAs (P63mc): highest zone-centre phonon 267 cm⁻¹ (nanostructure, Raman scattering at room temperature).", "Measured on GaAs (F-43m): refractive index 3.5 (near infrared).", "Measured on GaAs (zincblende, F-43m): refractive index 3.3 (300 K).", "Measured on GaAs (cubic, F-43m): static permittivity 13.1.", "Measured on GaAs (sphalerite, F-43m): static permittivity 13.18 (at 1 MHz).", "Measured on GaAs (zincblende, F-43m): static permittivity 12.5 (300 K).", "Measured on GaAs (phase not stated): zone-centre LO phonon 297.3 cm⁻¹ (4.2 K, infrared reflectivity).", "Measured on GaAs (F-43m): zone-centre LO phonon 292 cm⁻¹ (298 K, low electron density limit, Raman scattering).", "Measured on GaAs (zincblende, F-43m): zone-centre LO phonon 35.4 meV."], "structure": {"cell": {"a": 3.994, "c": 6.587}, "sites": [["Ga", "2b", "1/3", "2/3", 0], ["As", "2b", "1/3", "2/3", 0.3739]], "relaxed_in": "r²SCAN", "starting_structure": "a calculated one from the Open Quantum Materials Database"}, "ground_state": {"method": "r²SCAN", "program": "dft", "energy_above_hull_meV_per_atom": 11, "magnetic_order": "none"}, "notes_on_the_results": {"notes": ["Of the 1.86 that the ions add to the mean permittivity, 1.16 comes from the vibration at 266 cm⁻¹ (kinetic energy 52% Ga and 48% As) and 0.70 from that at 264 cm⁻¹ (52% Ga and 48% As). The polar vibrations' mean frequency, weighted by what each adds and taken over inverse squares, is 265 cm⁻¹.", "The lowest optical vibration's kinetic energy is 51% Ga and 49% As, and the highest one's 52% Ga and 48% As.", "The remaining notes are on the crystal's structure and ground state.", "The crystal lies 11 meV per atom above another structure of this formula, a measured one (COD 9008845) in space group F-43m.", "At its size, the gap in r²SCAN is typically 20 to 40% too narrow, by our tests, and can be under half the real one."]}, "run_times": {"this_property": ["r²SCAN DFPT Γ-point phonons, permittivity and Born charges with their ground state (4 atoms, 320 k-points, 3,240-point k-mesh for the field's response in a reduced basis): 5.6 min on 4 vCPUs (AMD EPYC)."]}}